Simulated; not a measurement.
{"material": "amorphous SiO₂/largely crystalline HfO₂ with an oxide layer of 75% Al and 25% Sr", "family": "dipole layers between amorphous silica and largely crystalline hafnia", "design": {"dopant": "Al", "codopant": "Sr", "share": 25}, "added_cations_1e14_per_cm2": {"Al": 5.44, "Sr": 1.81}, "method": "Learned potentials made this structure. NEP89 quenched the two films, and PET-MAD relaxed them, and then, with every mass set to 25 u, melted the middle of the stack at 5000 K, held it at 3200 K for 4.5 ps, cooled it to 1400 K in 9 ps and then to 100 K, and relaxed it. r²SCAN at 500 eV (PAW, Γ point, dipole correction) then relaxed it for up to 12 steps, towards 0.12 eV/Å. Atoms tagged 0 stayed where the potentials put them, and those tagged 2 moved as one body. The undoped stacks' and crystalline oxides' values were calculated beforehand in the DFT code, with the same PAW files. A threshold shift is the vacuum step of a blank, which is the same stack with a layer of HfO₂, less this stack's.", "check_against_measurements": "This method missed its check: for six elements, differences between mean shifts were 0.32 V off, where 0.25 was allowed and predicting no change gives 0.44. That supports a large change's direction, and not its size. The other quantities are unchecked. Measured with Al alone, in other stacks: +40 mV for each 10¹⁴/cm² (Suarez-Segovia et al., IEEE Electron Device Letters), and +0.12 V for 0.56 nm of its oxide (Zheng et al., IEEE Transactions on Electron Devices, 2022). Measured with Sr alone, in other stacks: the most negative of five caps of unknown dose (Kirsch et al., Applied Physics Letters, 2008), whose shifts were 0.25 to 0.6 V in size (Sivasubramani et al., VLSI Symposium 2007).", "limits": "There is no silicon channel, gate metal or fixed charge, and the layer was put at the interface by hand. The potentials have no explicit long-range electrostatics. PET-MAD's energies favour large dipoles more than r²SCAN's do, so it probably exaggerates differences between layers. The slab's free faces can set its gap. The melt's height is fixed by an assumed volume for each oxide, which the added thickness mostly repeats.", "note": "This is one small glass. Its step scatters from glass to glass by 0.6 to 1.2 V, depending on the layer, so only the mean of many is a prediction. A state's shares are as the DFT code divides it among the atoms, and another division would give other shares.", "zero_of_the_shifts": "The blank only adds HfO₂ to HfO₂, which should shift nothing, yet its vacuum step lies 0.26 ± 0.05 V from that of the stack with no layer, for an unknown cause. So the zero of these shifts is unsure by about that much, and those from the blank were mostly more negative than the measured ones. This layer's mean shift is negative from the blank and positive from the stack with no layer, so the calculation doesn't show which way it moves a threshold.", "threshold_shift_of_all_cells_V": {"mean": -0.218, "standard_error": 0.081, "cells": 128, "mean_from_the_stack_with_no_layer": 0.046}, "r2SCAN": {"vacuum_step_hafnia_less_silica_eV": -1.097, "slab_gap_eV": 3.553, "highest_filled_state_shares": {"Si": 0.04, "O": 0.95, "Hf": 0.0, "Al": 0.0, "Sr": 0.01}, "lowest_empty_state_shares": {"Si": 0.0, "O": 0.47, "Hf": 0.53, "Al": 0.0, "Sr": 0.0}, "threshold_shift_V": -0.063, "largest_force_left_eV_per_angstrom": 0.107, "dopants": {"Al": {"effective_coordination_number": 3.9, "oxygen_bond_angstrom": 1.767, "share_of_its_oxygens_on_Si": 0.37, "share_of_its_oxygens_on_Hf": 0.58}, "Sr": {"effective_coordination_number": 5.78, "oxygen_bond_angstrom": 2.578, "share_of_its_oxygens_on_Si": 0.77, "share_of_its_oxygens_on_Hf": 0.46}}, "Si_O_Si_bridges": 39, "oxygens_on_one_Si": 17, "O_O_bonds": 0}, "structure_from_the_learned_potentials": {"cell_angstrom": [10.5, 10.5, 29.0], "elements": "Si Si O O Si O Si O Si Si O O O O O O Si O O Si O O Si O O O O O Si O O O O Si O O Si Si O O Si O Si Si O O Si Si O O O O O O Si O O O O O O O Si O O Si O Si Si O O Si O O O O O O Hf O Hf O O O Hf O O O O O O O Hf O O Hf O O O Hf O Hf Hf Hf Hf O Hf O Hf Hf O Hf O O O O O Hf O O Hf Hf O O Hf Hf O O O O O O O O O Hf Hf O O O Hf O Hf Hf O O Al Al Sr Al O O O Sr O Al O Al O Al O O O", "tags": "0101000011100001110111100100111111100110000111000101011000111001111011102221111221112111112212221111212212212112212121122121211112111222112111121111111111111111111", "positions_angstrom": [[4.026, 0.804, 6.19], [7.204, 3.942, 11.588], [7.85, 9.579, 5.344], [6.493, 7.435, 10.058], [6.425, 9.243, 6.102], [7.815, 1.216, 8.558], [9.622, 6.257, 6.02], [5.628, 2.714, 8.838], [4.758, 5.593, 11.935], [3.585, 3.011, 11.965], [2.756, 8.415, 9.965], [0.784, 2.546, 5.5], [5.471, 4.987, 5.551], [0.204, 5.222, 5.319], [9.85, 6.064, 7.638], [4.341, 6.976, 8.472], [6.626, 1.678, 9.622], [1.867, 0.205, 10.003], [6.724, 6.075, 7.612], [5.915, 6.874, 8.759], [0.053, 3.729, 12.403], [3.777, 4.501, 12.721], [10.015, 4.966, 11.527], [9.876, 7.841, 5.673], [8.093, 5.905, 5.51], [4.869, 2.149, 12.498], [2.8, 4.302, 5.439], [1.184, 4.244, 7.512], [1.045, 7.973, 15.782], [5.935, 0.419, 10.257], [1.762, 6.241, 8.944], [2.682, 2.253, 8.621], [5.883, 4.744, 11.14], [4.023, 3.152, 8.86], [3.718, 3.505, 10.427], [3.598, 0.368, 7.724], [8.024, 10.09, 8.468], [3.086, 6.908, 9.549], [6.629, 5.319, 15.724], [4.524, 2.376, 6.034], [1.084, 0.961, 5.803], [5.212, 10.276, 5.718], [9.383, 9.387, 5.914], [9.543, 9.872, 11.276], [7.048, 3.468, 13.216], [6.694, 0.754, 13.768], [1.238, 4.073, 5.9], [2.177, 0.593, 8.513], [4.113, 4.438, 7.691], [1.248, 6.417, 16.287], [6.049, 7.687, 5.703], [3.699, 6.27, 10.907], [2.629, 0.649, 5.322], [8.591, 9.69, 9.943], [5.974, 2.194, 13.689], [6.734, 9.429, 7.704], [9.28, 9.691, 7.519], [1.032, 0.646, 7.39], [10.424, 4.755, 9.943], [0.912, 8.869, 17.088], [0.414, 8.964, 11.16], [10.432, 10.447, 5.221], [4.257, 4.004, 6.134], [7.408, 2.617, 10.737], [2.232, 8.153, 14.722], [1.955, 9.395, 10.971], [10.031, 0.848, 11.733], [0.467, 5.274, 8.532], [1.367, 5.576, 17.684], [8.615, 9.089, 12.352], [10.468, 6.35, 12.248], [6.55, 6.152, 6.017], [5.365, 9.768, 22.967], [7.831, 8.349, 21.624], [2.815, 9.891, 23.08], [2.658, 3.598, 15.257], [7.975, 4.586, 18.61], [0.028, 1.037, 21.078], [0.228, 0.989, 18.853], [10.338, 9.919, 23.123], [9.667, 1.345, 22.77], [0.485, 1.542, 16.887], [0.012, 8.091, 20.977], [8.947, 7.237, 17.894], [9.434, 4.682, 22.637], [8.551, 0.357, 15.997], [4.137, 9.973, 18.194], [6.578, 9.969, 19.33], [3.642, 3.006, 19.74], [0.02, 4.777, 20.938], [2.926, 6.549, 23.008], [7.855, 4.497, 21.453], [5.655, 7.191, 14.928], [0.43, 3.008, 22.917], [8.3, 6.374, 23.098], [6.586, 9.953, 21.397], [1.29, 9.908, 19.453], [5.433, 2.808, 15.069], [5.274, 4.979, 21.004], [5.13, 8.254, 18.816], [5.394, 1.292, 21.161], [7.272, 6.134, 17.724], [4.07, 8.231, 22.518], [1.76, 3.004, 21.391], [9.077, 7.44, 13.499], [2.582, 8.258, 21.104], [1.471, 9.954, 21.474], [5.5, 6.603, 12.926], [4.122, 1.045, 22.771], [9.67, 3.92, 19.144], [6.634, 6.844, 19.534], [9.492, 8.024, 22.675], [0.24, 6.434, 22.979], [5.17, 8.49, 20.873], [2.66, 4.796, 21.163], [3.644, 1.758, 17.165], [5.647, 1.735, 23.779], [4.125, 4.932, 19.28], [7.412, 8.384, 14.572], [8.517, 2.954, 23.479], [6.796, 6.323, 21.581], [10.377, 8.302, 18.713], [7.905, 0.864, 22.049], [2.79, 4.8, 17.68], [4.189, 4.932, 22.672], [4.465, 4.279, 16.123], [8.392, 4.99, 11.472], [9.254, 10.022, 18.681], [0.148, 4.529, 17.595], [3.346, 3.009, 22.842], [8.941, 2.041, 18.753], [5.411, 4.735, 17.857], [0.95, 2.76, 19.517], [5.418, 6.761, 22.955], [2.6, 1.14, 21.25], [1.553, 6.458, 21.41], [4.531, 1.395, 19.17], [8.668, 3.078, 15.516], [5.878, 4.287, 23.459], [2.258, 2.241, 12.371], [2.104, 1.832, 15.706], [1.108, 6.524, 19.027], [7.576, 0.608, 17.951], [6.707, 2.802, 22.539], [4.076, 5.957, 15.238], [0.458, 1.64, 14.355], [3.221, 9.363, 13.992], [4.396, 0.209, 16.57], [1.836, 5.498, 13.966], [9.648, 1.692, 15.599], [8.636, 5.694, 14.147], [3.807, 6.887, 19.158], [4.859, 8.881, 14.233], [6.11, 9.212, 11.798], [6.172, 1.95, 18.393], [0.511, 2.04, 12.586], [2.784, 9.615, 12.322], [7.803, 4.342, 14.784], [5.85, 7.594, 17.016], [7.21, 10.117, 15.04], [6.127, 10.456, 16.424], [3.239, 0.212, 15.176], [10.24, 8.068, 14.857]]}, "structure_after_r2SCAN": {"cell_angstrom": [10.5, 10.5, 29.0], "elements": "Si Si O O Si O Si O Si Si O O O O O O Si O O Si O O Si O O O O O Si O O O O Si O O Si Si O O Si O Si Si O O Si Si O O O O O O Si O O O O O O O Si O O Si O Si Si O O Si O O O O O O Hf O Hf O O O Hf O O O O O O O Hf O O Hf O O O Hf O Hf Hf Hf Hf O Hf O Hf Hf O Hf O O O O O Hf O O Hf Hf O O Hf Hf O O O O O O O O O Hf Hf O O O Hf O Hf Hf O O Al Al Sr Al O O O Sr O Al O Al O Al O O O", "tags": "0101000011100001110111100100111111100110000111000101011000111001111011102221111221112111112212221111212212212112212121122121211112111222112111121111111111111111111", "positions_angstrom": [[4.026, 0.804, 6.19], [7.072, 3.876, 11.545], [7.85, 9.579, 5.344], [6.492, 7.369, 10.083], [6.425, 9.243, 6.102], [7.815, 1.216, 8.558], [9.622, 6.257, 6.02], [5.628, 2.714, 8.838], [4.645, 5.504, 11.892], [3.423, 2.957, 11.883], [2.697, 8.425, 9.891], [0.784, 2.546, 5.5], [5.471, 4.987, 5.551], [0.204, 5.222, 5.319], [9.85, 6.064, 7.638], [4.338, 6.969, 8.485], [6.594, 1.634, 9.595], [1.82, 0.206, 9.991], [6.724, 6.075, 7.612], [5.912, 6.854, 8.767], [-0.102, 3.698, 12.363], [3.646, 4.424, 12.668], [9.873, 4.931, 11.471], [9.876, 7.841, 5.673], [8.093, 5.905, 5.51], [4.691, 2.05, 12.371], [2.8, 4.302, 5.439], [1.184, 4.244, 7.512], [0.737, 7.815, 15.717], [5.886, 0.358, 10.174], [1.745, 6.235, 8.937], [2.676, 2.248, 8.583], [5.763, 4.677, 11.062], [4.014, 3.148, 8.833], [3.62, 3.518, 10.376], [3.598, 0.368, 7.724], [8.024, 10.09, 8.468], [3.06, 6.912, 9.53], [6.354, 5.161, 15.682], [4.524, 2.376, 6.034], [1.084, 0.961, 5.803], [5.212, 10.276, 5.718], [9.383, 9.387, 5.914], [9.439, 9.807, 11.247], [6.835, 3.393, 13.157], [6.483, 0.648, 13.653], [1.238, 4.073, 5.9], [2.177, 0.593, 8.513], [4.113, 4.438, 7.691], [0.864, 6.231, 16.15], [6.049, 7.687, 5.703], [3.62, 6.287, 10.913], [2.629, 0.649, 5.322], [8.503, 9.62, 9.924], [5.774, 2.093, 13.578], [6.734, 9.429, 7.704], [9.28, 9.691, 7.519], [1.032, 0.646, 7.39], [10.382, 4.743, 9.922], [0.532, 8.638, 17.06], [0.301, 8.908, 11.047], [10.432, 10.447, 5.221], [4.257, 4.004, 6.134], [7.34, 2.53, 10.756], [1.984, 8.015, 14.729], [1.837, 9.354, 10.897], [9.912, 0.792, 11.656], [0.467, 5.274, 8.532], [0.912, 5.359, 17.534], [8.494, 9.051, 12.322], [10.274, 6.316, 12.215], [6.55, 6.152, 6.017], [4.82, 9.516, 22.871], [7.286, 8.097, 21.529], [2.27, 9.64, 22.984], [2.377, 3.456, 15.095], [7.521, 4.393, 18.625], [-0.513, 0.82, 20.971], [-0.214, 0.763, 18.726], [9.793, 9.668, 23.028], [9.122, 1.093, 22.675], [0.184, 1.343, 16.791], [-0.535, 7.832, 20.87], [8.515, 7.013, 17.788], [8.889, 4.431, 22.542], [8.246, 0.23, 15.916], [3.721, 9.809, 18.012], [6.105, 9.751, 19.236], [3.183, 2.778, 19.618], [-0.521, 4.532, 20.835], [2.382, 6.297, 22.912], [7.31, 4.245, 21.358], [5.396, 7.068, 14.876], [-0.115, 2.756, 22.821], [7.755, 6.123, 23.002], [6.042, 9.701, 21.302], [0.81, 9.681, 19.375], [5.173, 2.662, 14.95], [4.722, 4.757, 20.903], [4.651, 8.056, 18.705], [4.85, 1.041, 21.066], [6.836, 5.92, 17.691], [3.525, 7.98, 22.423], [1.215, 2.752, 21.296], [8.809, 7.35, 13.429], [2.038, 8.007, 21.009], [0.926, 9.703, 21.378], [5.411, 6.472, 12.897], [3.577, 0.793, 22.675], [9.251, 3.715, 18.984], [6.129, 6.64, 19.463], [8.947, 7.772, 22.58], [-0.305, 6.183, 22.884], [4.6, 8.29, 20.758], [2.115, 4.545, 21.068], [3.359, 1.649, 17.025], [5.102, 1.484, 23.683], [3.623, 4.716, 19.143], [7.141, 8.288, 14.472], [7.972, 2.703, 23.384], [6.251, 6.072, 21.485], [9.925, 8.07, 18.63], [7.361, 0.613, 21.954], [2.319, 4.558, 17.548], [3.644, 4.68, 22.577], [4.159, 4.106, 15.975], [8.255, 4.925, 11.388], [8.804, 9.794, 18.582], [-0.318, 4.328, 17.403], [2.801, 2.757, 22.746], [8.536, 1.843, 18.551], [4.968, 4.546, 17.764], [0.487, 2.534, 19.397], [4.873, 6.509, 22.859], [2.055, 0.888, 21.154], [1.008, 6.207, 21.314], [4.115, 1.196, 19.058], [8.403, 2.942, 15.411], [5.333, 4.036, 23.363], [2.077, 2.206, 12.256], [1.799, 1.716, 15.62], [0.617, 6.256, 18.904], [7.165, 0.399, 17.865], [6.162, 2.55, 22.444], [3.816, 5.817, 15.129], [0.184, 1.551, 14.262], [2.946, 9.218, 13.952], [4.072, 0.079, 16.437], [1.609, 5.401, 13.848], [9.359, 1.546, 15.512], [8.368, 5.605, 14.085], [3.324, 6.679, 18.985], [4.58, 8.743, 14.193], [5.955, 9.167, 11.745], [5.795, 1.747, 18.376], [0.338, 2.001, 12.514], [2.603, 9.513, 12.286], [7.568, 4.248, 14.734], [5.492, 7.439, 16.943], [6.933, 10.008, 14.944], [5.799, 10.324, 16.293], [2.918, 0.106, 15.058], [9.983, 8.019, 14.745]]}, "run_times": ["melt and quench of 2 cells with the learned potential PET-MAD, 64 runs (163 atoms): 3,071 to 5,896 s each on 4 vCPUs (AMD EPYC, Intel Xeon).", "r²SCAN relaxation, 128 runs (163 atoms): 116 to 960 s each on 16 vCPUs (AMD EPYC, Intel Xeon).", "HSE06 single point, 4 runs (163 atoms): 497 to 855 s each on 16 vCPUs (AMD EPYC, Intel Xeon)."]}